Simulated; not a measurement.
{"material": "amorphous As₅₁Sb₉S₄₀", "family": "chalcogenide glasses", "design": {"Ge": 0, "As": 51, "Sb": 9, "Si": 0, "Ga": 0, "chalcogens": {"S": 100}}, "nominal_atomic_percent": {"As": 51, "Sb": 9, "S": 40.0}, "method": "One small cell of this glass, which a learned potential quenched from the melt. r²SCAN-D3 in the DFT code relaxed the atoms without spin, in a cell whose volume the potential had set, and HSE06 was run on the result. A gap lies between a cell's highest filled and lowest empty levels at Γ. The gap without tail states leaves about four orbitals per hundred atoms out of each band. The formation energy is from the elements' crystals, with no correction. The quench is many orders of magnitude faster than any real melt's, and the glass has no hydrogen or pores, so a deposited film may be denser or lighter. This composition may crystallise or unmix when it is really melted. In tests r²SCAN-D3 lowered the potential's resting cells by 20 to 75 meV/atom, so the potential's structures are approximate. No glass with Sb and without Ge was compared with measurements. In such selenides this potential has given Sb four Se at 2.72 Å, where measured Ge–Ga–Sb–Se glasses have three at 2.58 Å, so this network may be its artefact.", "check_against_measurements": "None of these values has been checked against measurements.", "atoms_in_the_cell": {"As": 41, "S": 32, "Sb": 7}, "shows_crystalline_order": false, "formation_energy_ev_per_atom": -0.034, "r2scan_gap_ev": 0.708, "r2scan_gap_without_tail_states_ev": 1.757, "hse06_gap_ev": 1.092, "hse06_gap_without_tail_states_ev": 2.221, "relaxation": {"converged": true, "steps": 16, "energy_change_ev": -2.092, "largest_force_left_ev_per_angstrom": 0.048}, "structure_from_the_learned_potential": {"cubic_cell_side_angstrom": 13.063, "positions_angstrom": {"As": [[5.155, 2.11, 12.243], [6.591, 4.797, 6.861], [6.174, 1.59, 1.427], [2.492, 12.91, 7.308], [4.048, 4.111, 0.175], [9.103, 9.231, 3.766], [10.099, 4.041, 0.437], [8.504, 0.108, 11.917], [7.884, 8.12, 6.649], [10.453, 12.777, 5.269], [11.483, 2.1, 5.321], [8.737, 10.351, 5.969], [2.248, 4.407, 11.556], [9.844, 5.814, 9.921], [5.424, 12.48, 9.358], [3.167, 0.825, 12.97], [9.069, 7.615, 0.721], [1.402, 1.819, 11.364], [0.229, 8.131, 7.91], [5.468, 1.509, 6.479], [11.485, 4.988, 8.153], [9.391, 5.642, 2.209], [12.401, 6.802, 1.934], [12.282, 9.225, 2.481], [6.826, 11.376, 4.786], [1.401, 9.853, 1.266], [3.158, 9.515, 9.517], [11.396, 5.24, 11.806], [0.644, 3.307, 0.048], [1.707, 6.915, 12.205], [4.744, 7.844, 10.488], [0.092, 7.293, 5.521], [7.716, 4.384, 12.886], [2.548, 2.637, 1.5], [11.394, 7.497, 12.809], [5.388, 3.142, 8.366], [4.826, 12.576, 1.679], [5.039, 10.365, 8.061], [5.967, 3.37, 4.869], [8.137, 0.448, 4.583], [10.882, 6.313, 5.779]], "S": [[7.882, 9.683, 9.472], [7.662, 1.018, 6.727], [9.435, 11.195, 12.54], [12.866, 10.618, 11.089], [0.165, 6.131, 8.993], [0.197, 1.666, 3.96], [7.266, 4.866, 2.015], [5.403, 11.686, 11.459], [1.543, 6.613, 1.38], [7.894, 7.42, 4.473], [12.652, 9.368, 4.74], [8.206, 0.691, 1.049], [2.499, 8.128, 7.862], [3.221, 13.028, 9.463], [3.851, 3.867, 4.399], [3.84, 0.258, 3.529], [10.915, 12.136, 3.181], [10.502, 11.84, 8.861], [10.118, 7.81, 7.253], [3.218, 3.634, 8.154], [10.418, 1.294, 11.6], [10.212, 2.763, 3.589], [5.116, 6.445, 6.759], [12.14, 3.02, 9.147], [0.999, 12.099, 1.459], [0.701, 11.53, 7.531], [8.53, 3.986, 9.929], [3.843, 7.587, 12.538], [3.799, 11.263, 6.413], [7.897, 6.562, 12.147], [2.862, 9.799, 2.976], [7.398, 10.404, 2.837]], "Sb": [[9.918, 2.003, 9.286], [12.778, 12.492, 9.569], [3.004, 5.261, 6.294], [1.813, 11.885, 3.833], [11.605, 1.241, 2.143], [10.345, 10.015, 10.514], [6.678, 9.526, 11.536]]}}, "structure_relaxed_by_dft": {"cubic_cell_side_angstrom": 13.063, "positions_angstrom": {"As": [[5.084, 1.902, 12.058], [6.544, 4.874, 6.829], [6.094, 1.297, 1.187], [2.39, 13.014, 7.223], [4.084, 3.846, 0.166], [8.887, 9.477, 3.845], [10.11, 4.083, 0.343], [8.717, 12.973, 11.797], [7.631, 8.413, 6.698], [10.665, 12.951, 5.477], [11.866, 2.138, 5.487], [8.616, 10.618, 6.089], [2.273, 4.316, 11.588], [9.849, 5.788, 9.798], [5.266, 12.411, 9.309], [3.152, 0.5, 12.87], [8.884, 7.566, 0.87], [1.108, 2.069, 11.155], [0.196, 8.28, 7.714], [5.61, 1.576, 6.859], [11.473, 5.098, 7.994], [9.417, 5.582, 2.239], [12.271, 6.912, 1.883], [12.043, 9.314, 2.374], [6.916, 11.948, 4.885], [1.245, 9.796, 1.298], [3.162, 9.41, 9.29], [11.395, 5.442, 11.775], [0.647, 3.327, 0.151], [1.589, 6.835, 12.09], [4.637, 7.644, 10.228], [12.895, 7.383, 5.396], [7.71, 4.313, 12.84], [2.547, 2.304, 1.412], [11.138, 7.626, 12.839], [5.486, 3.396, 8.564], [4.687, 12.306, 1.337], [5.001, 10.363, 7.904], [6.021, 3.209, 5.002], [8.452, 0.884, 4.933], [10.622, 6.456, 6.066]], "S": [[7.756, 9.833, 9.521], [7.818, 1.079, 7.118], [9.507, 11.028, 12.617], [12.95, 10.058, 11.043], [0.261, 6.197, 8.648], [0.579, 1.57, 4.195], [7.413, 4.549, 2.013], [5.111, 11.476, 11.381], [1.425, 6.643, 1.27], [7.628, 7.699, 4.543], [12.358, 9.43, 4.629], [8.242, 0.808, 0.789], [2.429, 8.312, 7.432], [3.052, 12.976, 9.385], [3.918, 3.707, 4.464], [4.01, 0.009, 3.356], [10.923, 12.423, 3.322], [10.568, 11.696, 9.057], [9.9, 8.18, 7.273], [3.285, 3.715, 8.225], [10.697, 1.101, 11.75], [10.831, 3.041, 3.697], [4.985, 6.394, 6.573], [12.787, 3.02, 9.605], [1.041, 12.081, 1.535], [0.465, 11.84, 7.462], [8.887, 3.768, 9.851], [3.7, 7.523, 12.317], [3.769, 11.4, 6.359], [7.666, 6.55, 12.33], [2.708, 9.535, 2.982], [7.302, 10.832, 2.945]], "Sb": [[10.571, 1.922, 9.445], [12.877, 12.127, 9.855], [2.939, 5.084, 6.235], [1.996, 11.744, 3.84], [12.016, 1.345, 2.328], [10.275, 9.784, 10.575], [6.42, 9.359, 11.443]]}}, "run_times": ["a learned potential's quench at 0.5 K/ps in LAMMPS, 4 melts to a run, 4 runs (400 atoms): 4,849 to 6,489 s each on 4 vCPUs (AMD EPYC, Intel Xeon).", "a learned potential's quench of 6 small cells in LAMMPS (80 atoms): 263 s on 4 vCPUs (AMD EPYC).", "r²SCAN-D3 relaxation, 6 runs (80 atoms): 109 to 241 s each on 16 vCPUs (AMD EPYC, Intel Xeon).", "r²SCAN-D3 single point, 6 runs (80 atoms): 8 to 30 s each on 16 vCPUs (AMD EPYC, Intel Xeon).", "HSE06 single point, 6 runs (80 atoms): 31 to 99 s each on 16 vCPUs (Intel Xeon)."]}